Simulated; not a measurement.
{"formula": "NbNiP", "space_group": "Pnma", "property": "Seebeck coefficient against doping and temperature", "of": {"carriers": "holes"}, "method": {"name": "Boltzmann equation at a constant relaxation time, on HSE06's bands with spin–orbit coupling, as our own script fitted them to its levels and r²SCAN's", "program": "The DFT code and BoltzTraP2 26.3.1", "known_error": "In our tests on five undoped semimetals at 300 K, it had the wrong sign in two, and missed the measured coefficients by 8 to 79 μV/K, while it gave another, Fe₂VAl, a false gap of about 1 eV. In later tests with the DFT code on ScAs and WSi₂, whose bands overlap by over 1 eV, it had the right signs, and missed their small coefficients by up to 7 μV/K. Our only test on a doped crystal whose bands overlap by over 0.1 eV in r²SCAN was Cu₃SbSe₄, which is really a semiconductor, and there it missed measured coefficients by up to 370 μV/K."}, "notes": ["BoltzTraP2 interpolated the bands from 832 k-points that symmetry leaves distinct, and misses further points near the edges by about 15 meV.", "Each mass is that of one parabolic band with as many holes and the same conductivity or Seebeck coefficient. Those are of the holes alone, and count the undoped crystal's own among them.", "The values without an axis are for grains of all orientations side by side.", "While one sign of carrier conducts, the coefficient depends on how the relaxation time changes with energy, and not on its length. The second set of values has scattering in proportion to the density of states, which in doped crystals missed measurements by more, nearly always falling short, and sometimes had the wrong sign. Among undoped semimetals it had the measured sign in CoSi, NbP, NbAs, TaAs and ScAs, but on r²SCAN's bands not in Fe₂VAl.", "Doping only moves the Fermi level in the static crystal's bands, which is crude at 10²¹ per cm³. Phonon drag and polarons are left out, and whether the crystal can be so doped or so heated isn't calculated."], "caution": "Some of these results are doubtful; see the notes after them.", "values": {"seebeck_coefficient_microvolt_per_K": null}, "structure": {"cell": {"a": 6.115, "b": 3.577, "c": 7.057}, "sites": [["Nb", "4c", 0.0209, 0.25, 0.1667], ["Ni", "4c", 0.1508, 0.25, 0.5684], ["P", "4c", 0.2842, 0.25, 0.8791]], "relaxed_in": "r²SCAN", "starting_structure": "a calculated one from the Materials Project"}, "ground_state": {"method": "r²SCAN", "program": "dft", "energy_above_hull_meV_per_atom": 0, "magnetic_order": "none"}, "notes_on_the_results": {"notes": ["The interpolation misses further points near the edges by about 15 meV, which is more than our check allows. So the figures are only a guide, and aren't counted as this crystal's values.", "The bands are r²SCAN's, corrected by a fit to HSE06's own levels at 66 k-points. Near the edges the fit misses a point that is left out of it by about 21 meV, on average.", "The bands have an overlap of 0.44 eV, against an overlap of 0.35 eV in r²SCAN with spin–orbit coupling. A narrow gap or an overlap can change much with the method, and these results with it. HSE06 was made self-consistent on a thin k-mesh, which can widen a narrow gap by about 0.05 eV.", "Within 0.3 eV of their top, the valence bands have maxima at a point near k = (0.15, 0, 0.27) (4 valleys), at a point near k = (0.43, 0, 0.27) (4 valleys, 0.06 eV lower), at a point near k = (0.23, 0.37, 0) (4 valleys, shared by 2 bands, 0.10 eV lower), at a point near k = (0, 0.22, 0.47) (2 valleys, 0.10 eV lower) and further off at other points. Here k is in the reciprocal axes of the conventional cell. Near the valence band's top the fit misses one of HSE06's own levels by 26 meV, so a valley there may be only the fit's, and the holes' masses and coefficients may be well off. Valleys with a barrier of under 15 meV between them count as one.", "If the real crystal has a gap, even HSE06 may leave it too narrow or closed, since the structure was relaxed without one, which can move the bonds that set it.", "The undoped crystal's own electrons and holes change the coefficient by 10 μV/K or more up to 10²¹ per cm³ at 300 K, up to 10²¹ at 600 K and up to 10²¹ at 900 K, and the second set's often at heavier doping and lower temperature too. Those values hang on the overlap, and on giving electrons and holes the same relaxation time.", "The undoped values hang on the overlap, and the coefficient above all on the assumption that electrons and holes have the same relaxation time. At 300, 600 and 900 K the two sets disagree even in its sign, so the bands alone don't settle it.", "The highest power factor is sought among the dopings of 10¹⁷ to 10²¹ per cm³ that give the coefficient the carriers' own sign, and leave the Fermi level within 0.5 eV of the overlap. At 300, 600 and 900 K it is still rising at one of those limits. At 300, 600 and 900 K its coefficient is under 100 μV/K in size, so the carriers' own conduction of heat would leave a poor thermoelectric."]}, "run_times": {"this_property": ["r²SCAN+SOC single point with band energies, 14 runs (12 atoms, 320 k-points): from 24 s (bands at 6 k-points) to 40 s (bands at 86 k-points) on 16 vCPUs (AMD EPYC), summing to 7.8 min.", "Gaussian-process model of a hybrid's correction to the bands, 5 runs: 2 to 4 s each on 4 vCPUs (Intel Xeon), summing to 15 s.", "HSE06+SOC single point with band energies, 5 runs (12 atoms, 45 k-points, light settings): from 7.2 min (bands at 9 k-points) to 9.0 min (bands at 12 k-points) on 16 vCPUs (AMD EPYC), summing to 42 min.", "BoltzTraP2, band interpolation and Boltzmann transport (12 atoms, 14 bands, 832 irreducible k-points): 31 s on 4 vCPUs (Intel Xeon).", "BoltzTraP2, band interpolation and search for valleys (12 atoms, 14 bands, 832 irreducible k-points): 26 s on 4 vCPUs (Intel Xeon).", "Together these used 13 vCPU-hours."]}}